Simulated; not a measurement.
{"formula": "VRuAs", "space_group": "F-43m", "property": "point defect", "of": {"defect": "N on As's site"}, "method": {"name": "HSE06 supercell at one k-point, with the atoms held where r²SCAN left them after a search in PBEsol, and corrected for its size", "program": "VASP 6.6.1, with our DFT code for the band gap and the permittivities, and pydefect 0.10.1 for the correction"}, "notes": ["An electron that might trap itself beside it wasn't sought. Only the nearest neighbours are listed, so longer bonds may be left out."], "caution": "Some of these results are doubtful; see the notes after them.", "structure": {"cell": {"a": 5.75}, "sites": [["V", "4a", 0, 0, 0], ["Ru", "4c", 0.25, 0.25, 0.25], ["As", "4b", 0.5, 0.5, 0.5]], "relaxed_in": "r²SCAN", "starting_structure": "a calculated one from the Open Quantum Materials Database"}, "values": {"host_band_gap_eV": 1.16}, "ground_state": {"method": "r²SCAN", "program": "our DFT code", "energy_above_hull_meV_per_atom": 0, "magnetic_order": "none"}, "notes_on_the_results": {"notes": ["Charges from +2 to −2 were calculated, in a supercell of 48 atoms whose images lie 10.0 Å apart. There, at one mean-value k-point, away from Γ, VASP relaxed 18 defect structures with PBEsol, and then, with r²SCAN, the best at each charge that the defect held. A relaxation stops, often at its first step in the second functional, once it is predicted to gain under 4 meV more in the first or 8 meV in the second, and that gain is counted. One that runs out of steps may have up to 50 meV left. The size correction (after Kumagai and Oba) uses a static permittivity of 45.", "VASP then ran HSE06 on five of the defect's structures and on the perfect cell, with the atoms held. Those are the states that were stable in r²SCAN or might become so, and the hybrid hasn't tested any other charge. The valence-band top is the perfect cell's highest level, moved by r²SCAN's step from its k-point to the true top, and the gap of 1.2 eV is HSE06's by our DFT code.", "A carrier is widely spread in the hybrid. In so small a cell its exchange with itself and the size correction then make its level too deep, so that isn't settled.", "A charge of −1 isn't counted, since its last carriers are probably the band's own, which only so small a cell holds near the defect.", "As the Fermi level rises through the gap, the defect's charge seems to go from +2 to 0, then −1. (+2/0) isn't settled, and came out 0.14 eV above the valence-band top and 1.02 eV below the conduction-band bottom. It takes more than one electron at once, but there the charge +1 lies 0.01 eV higher, so near that a negative U isn't shown. (0/−1) isn't settled, and came out 0.93 eV above the valence-band top and 0.23 eV below the conduction-band bottom.", "Counting from the valence-band top, the study from r²SCAN's energies, in the same gap, has (+2/0) at 0.22 eV.", "At a charge of 0, it has 4 Ru at 2.35 Å and 6 V at 2.83 Å, where As had 4 Ru at 2.49 Å and 6 V at 2.87 Å. At a charge of −1, with one unpaired electron, it has 4 Ru at 2.33 to 2.36 Å and 6 V at 2.84 Å, where As had 4 Ru at 2.49 Å and 6 V at 2.87 Å. At a charge of +2, it has 3 Ru at 2.11 to 2.15 Å and 3 V at 2.52 to 2.58 Å, where As had 4 Ru at 2.49 Å and 6 V at 2.87 Å (of which 3 V are now 3.30 to 3.41 Å away and 1 Ru is now 3.09 Å away), and lies 0.6 Å off the site.", "At a charge of −1 a carrier has a wide orbital, which in so small a cell gains up to 0.17 eV too much by exchange with itself, so it may be bound that much less.", "At a charge of −1 the host's own atoms have taken moments in the hybrid, which the runs without spin lack. That can make it far too stable, so these levels and energies can't be trusted. That near the valence-band top, and at so high a charge, (+2/0) may not lie in the gap at all, given the error of the correction for the cell's size.", "The remaining notes are on the crystal's structure and ground state.", "Learned potentials relaxed some other structures of this formula and put them higher, and DFT didn't calculate them, so one may still be lower.", "In r²SCAN, a gap as narrow as this crystal's is often half the real one, or less."], "on_the_method": {"known_error": "This sort of defect wasn't checked systematically, but donors' levels deeper than 0.1 eV were 0.3 eV from measured ones on average, and anion vacancies' 0.5 eV."}}, "run_times": {"this_property": ["Our DFT code, r²SCAN single point (3 atoms, 6×6×6 k-mesh): 5 s on 4 vCPUs (AMD EPYC).", "Our DFT code, HSE06 single point with band energies (3 atoms, 7×7×7 k-mesh, bands at 7 k-points): 45 s on 16 vCPUs (AMD EPYC).", "Our DFT code, r²SCAN single point with band energies (3 atoms, 7×7×7 k-mesh, bands at 4 k-points): 5 s on 4 vCPUs (AMD EPYC).", "Our DFT code, r²SCAN DFPT Γ-point phonons, permittivity and Born charges with their ground state (3 atoms, 8×8×8 k-mesh, further k-points of its own for the field's response): 19 s on 4 vCPUs (AMD EPYC).", "pydefect, finite-size charge corrections, 23 runs: 2 to 3 s each on 4 vCPUs, summing to 49 s.", "Its runs, timed or not, include those on the perfect crystal, and the semilocal search for the defect's structures."]}}